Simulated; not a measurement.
{"material": "SnSe₂ on HfSe₂, parallel", "series": ["One layer on HfSe₂, parallel, on a common lattice: the upper layer changes", "SnSe₂ on one layer, parallel, on a common lattice: the lower layer changes"], "method": "Plane-wave PAW DFT in VASP, with static nuclei and a dipole correction, for a free-standing stack. It's relaxed in r²SCAN+rVV10 at 380 eV and 12×12 k-points, and again in each of rev-vdW-DF2, optB86b-vdW and LDA, on that method's own lattice. The layers are strained to one lattice, at which their tensions cancel, so there is no moiré. HSE06-D3(BJ) gives single points on the r²SCAN+rVV10 structures, at 350 eV and 9×9 k-points. The RPA is a single point on PBEsol's orbitals at the r²SCAN+rVV10 structures, at 350 eV and 6×6 k-points in a cell 21 Å high, extrapolated from a response of up to 150 eV, without its long-wave term. Levels are generalised Kohn–Sham ones, on the mesh and the lines of symmetry, or for HSE06 on its mesh and at the main method's edges and valleys. Spin–orbit coupling is left out unless it's named, and starts with spin were tried in r²SCAN+rVV10. Each layer's type of structure is assumed, and it may never have been made in that form. The whole upper layer is shifted along the cell's long diagonal, and at each shift only its mean place in the plane is held. Each stacking keeps its symmetry, which in the hollows is threefold. Barriers and stresses are read from a Fourier series through those energies and slopes. Real bilayers switch by moving their walls, so the barrier gives no coercive field. The FFT grids are set by hand, so that compared runs share them, and VASP warns wherever one is under its accurate size.", "definitions": "In the eclipsed stacking the facing anions lie over each other, and the hollow ones are a third and two thirds of the cell's long diagonal from it. A stacking's letters are its planes' sites from the bottom, with capitals for the anions and a space between layers. Two layers are parallel if the sites run the same way from the first plane of each to its second. The binding energy is against the layers alone on the same lattice, per area of one interface, and a spacing is between the facing planes of atoms. The potential's step is the electrostatic potential in the vacuum above less that below, and so is positive where the dipole points up. An electron's vacuum level is that much higher below than above. The polarisation is the dipole per area, which is ε₀ times the step. The moved electrons are those that cross the middle of a gap as the layers are put together.", "known_errors": ["Against measurements, r²SCAN+rVV10's mean absolute error, as a share of their mean, is 16% for the steps of BN's and four dichalcogenides' parallel stacks of 2 to 6 layers (chiefly Wang et al., arXiv:2108.07659, and Cao et al., arXiv:2407.20303; 14 values, mostly too low; 18% in changes between like cases, with 13 of 16 the right way; mark met); 2.8% for a BN bilayer's steps up to 1.7 GPa (arXiv:2609.30491; 5 values, mostly too high; 13% in changes between like cases, with 10 of 10 the right way; mark met); 6% for the splittings at K between the layers of WSe₂ (2 values; 36% in changes between like cases, with 1 of 1 the right way; mark met); 7% for bilayers' shear modes (10 values, mostly too low; 29% in changes between like cases, with 4 of 4 the right way; mark met); 6% for their breathing modes (7 values, mostly too low; 48% in changes between like cases, with 5 of 5 the right way; mark met); 51% for a shear wall's width in WS₂ (Weston et al., arXiv:1911.12664, who don't define it; 1 value, too high; mark missed); 0.3% for hexagonal layers' lattice constants, against their bulk crystals' (11 values, mostly too high; 2.2% in changes between like cases, with 53 of 53 the right way; mark met); 1.6% for the distances between layers' middles, against their bulk crystals' (13 values, mostly too high; 3.4% in changes between like cases, with 67 of 67 the right way; mark met). The marks are our own, and were set beforehand.", "Barriers and binding energies weren't checked against measurements. In an early sample of these bilayers, the bridge's energy differs from the RPA's by 6% (40 cases, and 30% at worst) in r²SCAN+rVV10, and by 77% (40 cases, mostly above, and 124% at worst) in HSE06-D3(BJ). Neither the RPA nor HSE06-D3(BJ) has its own spacings, on which that energy depends steeply.", "The LDA has no long-range dispersion. Its binding energies in an early sample of bilayers differ from r²SCAN+rVV10's by 34% (144 cases, mostly below, and 50% at worst).", "In an early sample, Quantum ESPRESSO differs from VASP by 7% (47 cases, mostly below, and at worst −9.9 against +1.9 mV) in the step, and 11% (56 cases, mostly below, and 18% at worst) in the bridge's energy. Each such percentage is the sum of the differences' sizes over the sum of the values'. A later case can differ by more than the sample's worst.", "A Janus layer's own step differs between the codes through Quantum ESPRESSO's potentials, which were made for PBE. In one MoSSe layer its step is 11% under VASP's with PseudoDojo's and 5% over with SG15's, while harder potentials move VASP's by under 2%.", "Band edges and gaps weren't checked against measurements. These methods' gaps, HSE06's included, are usually under a free layer's quasiparticle gap."], "layers_from_the_bottom": [{"layer": "HfSe₂", "structure": "octahedral (T)", "r²SCAN+rVV10": {"own_lattice_constant_A": 3.748, "strain_percent": 0.87, "size_of_its_own_step_V": 0.0}}, {"layer": "SnSe₂", "structure": "octahedral (T)", "r²SCAN+rVV10": {"own_lattice_constant_A": 3.816, "strain_percent": -0.91, "size_of_its_own_step_V": 0.0}}], "symmetry": "The two hollow stackings aren't related by symmetry, so they can differ in energy, and their dipoles needn't be opposite.", "lattice_constant_A": {"r²SCAN+rVV10": 3.781, "rev-vdW-DF2": 3.783, "optB86b-vdW": 3.777, "LDA": 3.721}, "binding_energy_in_the_lower_hollow_meV_per_A2": {"r²SCAN+rVV10": 16.77, "LDA": 13.05}, "stackings": {"first hollow": {"sites": "AbC AbC", "spacing_A": {"r²SCAN+rVV10": 3.134, "rev-vdW-DF2": 3.016, "optB86b-vdW": 3.024, "LDA": 2.86}, "potential's_step_mV": {"r²SCAN+rVV10": -30.8, "rev-vdW-DF2": -69.9, "optB86b-vdW": -61.5, "LDA": -67.7, "HSE06-D3(BJ)": -33.4}, "upward_force_left_on_the_upper_layer_eV_per_A_per_cell": {"HSE06-D3(BJ)": -0.12}, "electrons_moved_up_1e12_per_cm2": {"r²SCAN+rVV10": [1.42]}, "shear_mode_of_rigid_layers_per_cm": {"r²SCAN+rVV10": 14.3, "optB86b-vdW": 14.9, "LDA": 16.2}, "breathing_mode_of_rigid_layers_per_cm": {"r²SCAN+rVV10": 26.7, "rev-vdW-DF2": 27.9, "optB86b-vdW": 27.7, "LDA": 30.7}, "gap_eV": {"r²SCAN+rVV10": 0.809, "rev-vdW-DF2": 0.44, "optB86b-vdW": 0.442, "LDA": 0.296, "HSE06": 1.168}, "valence_and_conduction_edges_against_the_vacuum_above_eV": {"r²SCAN+rVV10": [-6.03, -5.221], "rev-vdW-DF2": [-5.87, -5.43], "optB86b-vdW": [-5.814, -5.373], "LDA": [-5.776, -5.479], "HSE06": [-6.228, -5.06]}, "their_places": {"r²SCAN+rVV10": ["Γ, with 98% and 2% on the layers from the bottom", "M, with 25% and 75% on the layers from the bottom"], "rev-vdW-DF2 with spin–orbit coupling": ["Γ, with 96% and 4% on the layers from the bottom", "M, with 39% and 61% on the layers from the bottom"], "HSE06": ["Γ, with 98% and 2% on the layers from the bottom", "M, with 31% and 69% on the layers from the bottom"]}}, "second hollow": {"sites": "AbC BcA", "energy_over_the_first_hollow_meV_per_cell": {"r²SCAN+rVV10": 13.97, "LDA": 27.2, "HSE06-D3(BJ)": 24.59, "RPA@PBEsol": 13.13}, "spacing_A": {"r²SCAN+rVV10": 3.221, "rev-vdW-DF2": 3.126, "optB86b-vdW": 3.132, "LDA": 2.986}, "potential's_step_mV": {"r²SCAN+rVV10": -73.4, "rev-vdW-DF2": -110.7, "optB86b-vdW": -103.6, "LDA": -128.6, "HSE06-D3(BJ)": -69.0}, "upward_force_left_on_the_upper_layer_eV_per_A_per_cell": {"HSE06-D3(BJ)": -0.111}, "electrons_moved_up_1e12_per_cm2": {"r²SCAN+rVV10": [2.19]}, "shear_mode_of_rigid_layers_per_cm": {"r²SCAN+rVV10": 11.3, "optB86b-vdW": 10.8, "LDA": 10.7}, "breathing_mode_of_rigid_layers_per_cm": {"r²SCAN+rVV10": 26.2, "rev-vdW-DF2": 26.5, "optB86b-vdW": 26.4, "LDA": 28.1}, "gap_eV": {"r²SCAN+rVV10": 0.797, "rev-vdW-DF2": 0.419, "optB86b-vdW": 0.426, "LDA": 0.289, "HSE06": 1.159}, "valence_and_conduction_edges_against_the_vacuum_above_eV": {"r²SCAN+rVV10": [-6.055, -5.258], "rev-vdW-DF2": [-5.89, -5.471], "optB86b-vdW": [-5.836, -5.41], "LDA": [-5.806, -5.517], "HSE06": [-6.248, -5.089]}, "their_places": {"r²SCAN+rVV10": ["Γ, with 98% and 2% on the layers from the bottom", "M, with 20% and 80% on the layers from the bottom"], "rev-vdW-DF2 with spin–orbit coupling": ["Γ, with 97% and 3% on the layers from the bottom", "M, with 28% and 72% on the layers from the bottom"], "HSE06": ["Γ, with 98% and 2% on the layers from the bottom", "M, with 24% and 76% on the layers from the bottom"]}}, "bridge": {"sites": "midway between the hollows", "energy_over_the_first_hollow_meV_per_cell": {"r²SCAN+rVV10": 21.23, "LDA": 28.39, "HSE06-D3(BJ)": 35.84, "RPA@PBEsol": 25.08}, "spacing_A": {"r²SCAN+rVV10": 3.279, "LDA": 3.018}, "potential's_step_mV": {"r²SCAN+rVV10": -20.7, "LDA": -41.1, "HSE06-D3(BJ)": -24.7}, "upward_force_left_on_the_upper_layer_eV_per_A_per_cell": {"HSE06-D3(BJ)": -0.112}}, "eclipsed": {"sites": "AbC CaB", "energy_over_the_first_hollow_meV_per_cell": {"r²SCAN+rVV10": 79.4, "LDA": 83.41, "HSE06-D3(BJ)": 132.96}, "spacing_A": {"r²SCAN+rVV10": 3.784, "rev-vdW-DF2": 3.662, "optB86b-vdW": 3.664, "LDA": 3.558}, "potential's_step_mV": {"r²SCAN+rVV10": 71.6, "rev-vdW-DF2": 75.8, "optB86b-vdW": 77.8, "LDA": 120.6, "HSE06-D3(BJ)": 52.9}, "upward_force_left_on_the_upper_layer_eV_per_A_per_cell": {"HSE06-D3(BJ)": -0.094}}}, "sliding_between_the_hollows": {"change_in_the_step_from_the_first_to_the_second_mV": {"r²SCAN+rVV10": -42.6, "rev-vdW-DF2": -40.9, "optB86b-vdW": -42.1, "LDA": -60.9, "HSE06-D3(BJ)": -35.6}, "half_the_change_in_polarisation_pC_per_m": {"r²SCAN+rVV10": 0.188, "rev-vdW-DF2": 0.181, "optB86b-vdW": 0.186, "LDA": 0.27, "HSE06-D3(BJ)": 0.158}, "methods_agree_on_that_change's_sign": "yes", "methods_agree_on_the_lower_hollow": "yes", "barrier_from_the_lower_hollow_meV_per_cell": {"r²SCAN+rVV10": 22.03, "LDA": 31.7}, "barrier_from_the_lower_hollow_meV_per_A2": {"r²SCAN+rVV10": 1.78, "LDA": 2.643}, "barrier_from_the_higher_hollow_meV_per_cell": {"r²SCAN+rVV10": 8.07, "LDA": 4.5}, "largest_shear_stress_out_of_the_lower_hollow_MPa": {"r²SCAN+rVV10": 357.0, "LDA": 481.0}}, "r²SCAN+rVV10_along_the_long_diagonal": {"shift_from_the_eclipsed_stacking_A": [0.0, 1.091, 2.183, 2.729, 3.274, 3.82, 4.366, 5.457], "energy_meV_per_cell": [79.4, 50.35, 0.0, 10.46, 21.23, 19.64, 13.97, 52.82], "spacing_A": [3.784, 3.511, 3.134, 3.204, 3.279, 3.264, 3.221, 3.532], "potential's_step_mV": [71.6, 39.5, -30.8, -19.4, -20.7, -48.6, -73.4, 29.9]}, "r²SCAN+rVV10_structure_in_the_first_hollow": {"cell_A": [[3.2744, -1.8905, 0.0], [3.2744, 1.8905, 0.0], [0.0, 0.0, 24.0]], "fractional_positions": {"Se": "0.0000 0.0000 0.3040; 0.6667 0.6667 0.4328; 0.0000 0.0000 0.5634; 0.6667 0.6667 0.6960", "Hf": "0.3333 0.3333 0.3684", "Sn": "0.3333 0.3333 0.6297"}}, "run_times": ["r²SCAN+rVV10 relaxation in VASP, 15 runs (3 to 6 atoms): 58 to 526 s each on 8 vCPUs (AMD EPYC, Intel Xeon).", "r²SCAN+rVV10 relaxation in VASP, 6 runs (6 atoms): 385 to 791 s each on 16 vCPUs (AMD EPYC).", "r²SCAN+rVV10 single point and bands in VASP, 2 runs (6 atoms): 132 to 326 s each on 16 vCPUs (AMD EPYC).", "r²SCAN+rVV10 single points in VASP, 3 runs (6 atoms): 189 to 915 s each on 8 vCPUs (AMD EPYC, Intel Xeon).", "rev-vdW-DF2 relaxation in VASP, 18 runs (3 to 6 atoms): 35 to 609 s each on 8 vCPUs (AMD EPYC, Intel Xeon).", "rev-vdW-DF2 single point and bands in VASP, 2 runs (6 atoms): 132 to 165 s each on 8 vCPUs (AMD EPYC).", "rev-vdW-DF2 single point and bands with spin–orbit coupling in VASP, 2 runs (6 atoms): 361 to 453 s each on 16 vCPUs (Intel Xeon).", "rev-vdW-DF2 single points in VASP, 2 runs (6 atoms): 316 to 366 s each on 8 vCPUs (AMD EPYC).", "optB86b-vdW relaxation in VASP, 18 runs (3 to 6 atoms): 21 to 492 s each on 8 vCPUs (AMD EPYC, Intel Xeon).", "optB86b-vdW single point and bands in VASP, 2 runs (6 atoms): 110 to 154 s each on 8 vCPUs (AMD EPYC).", "optB86b-vdW single points in VASP, 2 runs (6 atoms): 349 to 455 s each on 8 vCPUs (AMD EPYC).", "LDA relaxation in VASP, 18 runs (3 to 6 atoms): 22 to 665 s each on 8 vCPUs (AMD EPYC, Intel Xeon).", "LDA single point and bands in VASP, 2 runs (6 atoms): 133 to 151 s each on 8 vCPUs (AMD EPYC).", "LDA single points in VASP, 2 runs (6 atoms): 216 to 253 s each on 8 vCPUs (AMD EPYC).", "HSE06-D3(BJ) single point in VASP, 4 runs (6 atoms): 1,202 to 2,542 s each on 32 vCPUs (AMD EPYC, Intel Xeon).", "r²SCAN+rVV10 single points with spin in VASP, 2 runs (6 atoms): 349 to 356 s each on 8 vCPUs (AMD EPYC).", "r²SCAN+rVV10 single points of the layers, together and alone, in VASP, 2 runs (6 atoms): 186 to 300 s each on 8 vCPUs (AMD EPYC, Intel Xeon).", "RPA single point on PBEsol's orbitals in VASP, 3 runs (6 atoms): 2,355 to 3,580 s each on 32 vCPUs (AMD EPYC, Intel Xeon)."]}